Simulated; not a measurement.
{"property": "binding of a point defect to a dislocation", "host": "AlAs", "host_structure": "zinc-blende", "dislocation": "30° Shockley partial", "burgers_vector": "1/6⟨112⟩, 2.32 Å long", "line": "⟨110⟩", "glide_plane": "{111}", "core": "As core", "form": "glide set, with its core atoms paired along the line", "defect": "interstitial Zn", "series": ["Interstitials at the 30° Shockley partial (As core) in AlAs, by defect", "Interstitial Zn at the dislocations of AlAs, by dislocation"], "definition": "The defect's energy in the perfect crystal less that at its best place found at the core, each over the same cell without it, so that a positive value means attraction. The defect is defined by the atoms added and removed, and may take any shape. The main value has the Fermi level at the middle of each method's own gap, and on each side the charge that HSE06 makes stable there, among those found. The cores' own bands keep their filling.", "cell": "A periodic cell of 576 atoms, 16.1 Å long along the line, has two straight dislocations of opposite sign, joined by a ribbon of intrinsic stacking fault. Each lies 19 Å from the nearest other, and the cell was strained to cancel its mean stress, except along the line. The two cores are chemically unlike, and can carry opposite charges, which shifts each one's electrostatic potential. One dislocation takes the defect.", "method": "Plane-wave PAW DFT in our DFT code, at 0 K, with no vibrations or spin–orbit coupling. Every run has a cutoff of 330 eV (the middle of its fade, and below the program's default for many elements), with our DFT code's larger frozen core for As, and Gaussian smearing of 0.01 eV. r²SCAN relaxed the structures, at its own lattice. The values in HSE06 and a dielectric-dependent r²SCAN hybrid (12.1% exact exchange, which is 1/ε∞ in r²SCAN) are single points on those. Each supercell's energy follows our DFT code's search for lower electronic states, magnetic ones included. The reference is a perfect supercell of 576 atoms with the same length along the line. Forces are under 0.02 eV/Å, at the k-point (¼, ¼, ¼). Charged cells have Kumagai and Oba's correction, with r²SCAN's static permittivity (a mean of 10.3), and the two cells are aligned by the potential at the atoms farthest from the cores. A charge counts only where our own test finds its carriers bound to the defect, and not spread through the cell or along a core. A carrier that only a hybrid's own relaxation would trap is missed.", "search": "At the core the learned potential PET-MAD made 96 relaxations, from unlike hollows and other places and from random leaps. At each charge of the main search another learned potential relaxed 76 starts. In 152 more in all, the interstitial had changed places with a near atom. DFT relaxed 11 structures: the lowest of those, and at other charges its own lowest. The perfect crystal was searched likewise, with 16 in DFT.", "known_errors": "This kind of calculation missed its small check against measurements. In Si, r²SCAN binds neutral O 44% and neutral B 90% more strongly than measured, and neutral Au 53% more weakly, though measurements average over sites. A weaker check of sites, mostly against images of nitride alloys, passed with 9 of 10: in eight cases in GaN, AlN and diamond (four from one experiment) r²SCAN puts the solute on the observed side of the core, as its size alone would, and in GaN it picks the dislocation that gathers more Al, but not the one that gathers more Mg. Binding energies in other hosts, and the charge levels, are unchecked. In 15 repeats, a cell with 1.8 times the atoms changed r²SCAN's binding by 0.025 eV (3%) on average, and by up to 0.08 eV (20%) for a charged dopant in GaAs. In 5, a longer line changed it by 0.016 eV (1%) on average. In 29 random cases, two searches from different seeds, one twice as wide and neither with exchanges of atoms, gave main values within 0.05 eV in 25. For a vacancy and an interstitial in SiC they differed by 0.6 and 0.7 eV (19 and 66%). In 6 cases the energy at some charge differed by over 0.1 eV, so the other charges and the levels are less sure. On 67 bindings in 14 semiconductors, r²SCAN in VASP differed by 0.024 eV (2%) on average, and at most by 0.18 eV (43%), for Cu in InP. That leaves out five in which VASP ended in another spin state, and those in which it gave no value. In 58 tests of r²SCAN, PBEsol and RPBE on small cells, these settings gave forces within 0.5% of those at 600 eV with the default cores.", "charge": {"at_the_core": 0, "in_the_perfect_crystal": 2}, "binding_energy_eV": {"r²SCAN": 2.45, "HSE06": 2.2, "dielectric-dependent r²SCAN hybrid": 2.43}, "by_charge": {"+3": {"r²SCAN at the core": "changes the other dislocation's bonds, probably by passing carriers to it", "r²SCAN in the perfect crystal": "not calculated"}, "+2": {"r²SCAN at the core": "changes the other dislocation's bonds, probably by passing carriers to it", "r²SCAN in the perfect crystal": "4 As + 6 Al at 2.49–2.96 Å, 0.0 μB"}, "+1": {"r²SCAN at the core": "leaves holes in a band", "r²SCAN in the perfect crystal": "4 Al + 6 As at 2.59–2.87 Å, 1.0 μB"}, "0": {"r²SCAN at the core": "2 As at 2.34 Å, 0.0 μB", "r²SCAN in the perfect crystal": "4 Al + 6 As at 2.54–2.90 Å, 0.0 μB", "binding_eV": {"r²SCAN": 2.76, "HSE06": 2.78}}, "−1": {"r²SCAN at the core": "2 As at 2.34 Å, 1.0 μB, but not stable while the clean core is neutral, so the core itself may hold these carriers", "r²SCAN in the perfect crystal": "3 As + 2 Al at 2.38–2.92 Å, 1.0 μB, and metastable, as freeing carriers to a band gains 0.62 eV"}, "−2": {"r²SCAN at the core": "2 As + 1 Al at 2.32–2.87 Å, 0.0 μB, but not stable while the clean core is neutral, so the core itself may hold these carriers", "r²SCAN in the perfect crystal": "3 As + 4 Al at 2.45–2.74 Å, 0.0 μB, and metastable, as freeing carriers to a band gains 0.77 eV"}}, "charge_levels": {"about": "Transitions between the charges that count, in eV above the perfect crystal's valence edge, so with no shallow, hydrogen-like ones. HSE06 has only the charges that r²SCAN makes stable, or nearly so, in or near its gap, at the core or in the crystal. The core's are given only within the window in which the clean core stays neutral, as judged by the clean array's bands and by opening a bond to trap two carriers.", "r²SCAN": {"crystal's_gap": 1.81, "in_the_perfect_crystal": {"+2/0": 1.06}, "window": [0.69, 1.05], "at_the_core": "none found", "binding_eV_with_the_Fermi_level_at_the_window's_ends": [2.02, 2.74]}, "HSE06": {"crystal's_gap": 2.09, "in_the_perfect_crystal": {"+2/0": 1.34}, "window": [0.68, 1.34], "at_the_core": "none found", "binding_eV_with_the_Fermi_level_at_the_window's_ends": [1.47, 2.78]}}, "structures_in_r²SCAN": {"about": "Of the main states. Atoms are given in Å from the guest, with z along the line, and at the core y normal to {111}. The crystal's nearest neighbours are 2.46 Å apart. An interstitial's clean site is the six nearest atoms of the clean cell. A Löwdin charge depends on its basis, and suits only a comparison of the two places.", "clean_core": {"period_ang": 8.03, "in_8.03_ang_of_line": {"rings_of_3_4_5_or_7_atoms": {"5": 3}, "atoms_without_their_four_usual_neighbours": {"As bonded to 3 Al and 1 As": 2}}, "shortest_and_longest_bonds_ang": {"Al–As": [2.41, 2.55], "As–As": [2.53, 2.53]}, "least_and_greatest_bond_angle_deg": [91, 125]}, "at_the_core": {"ang_from_the_core's_middle": 1.0, "side": "the extra half-plane's (compressed)", "clean_site's_Voronoi_volume_percent_over_the_crystal's": 1.7, "nearest_atoms": "2 As at 2.34 Å", "host_atoms_that_moved_over_0.3_bonds": 2, "Lowdin_charge_e": 1.2, "moment_added_to_the_cell_muB": 0.0, "atoms": ["Zn 0.00 0.00 0.00", "As -0.07 0.11 2.33", "As -0.18 0.10 -2.33", "Al 2.10 1.12 1.78", "Al -2.30 1.13 -1.63", "Al -0.15 -2.33 -2.01", "Al -0.13 -2.33 2.15", "As 3.16 0.27 -0.29", "As 1.00 -3.05 0.05", "Al 2.04 1.10 -2.37", "As -3.39 0.27 0.42", "Al -2.27 1.14 2.48", "Al 3.29 -2.20 -0.15", "As 1.74 3.51 1.26", "As -1.89 3.53 -1.16", "Al -3.54 -2.20 0.29", "As -2.45 -3.07 -1.76", "Al 0.50 4.29 -0.83"]}, "in_the_perfect_crystal": {"nearest_atoms": "4 As + 6 Al at 2.49–2.96 Å", "host_atoms_that_moved_over_0.3_bonds": 0, "Lowdin_charge_e": 1.39, "moment_added_to_the_cell_muB": 0.0, "charge_correction_eV": 0.28, "atoms": ["Zn 0.00 0.00 0.00", "As 2.34 0.83 0.00", "As -0.01 -2.49 0.00", "As -1.18 0.83 -2.03", "As -1.18 0.83 2.04", "Al 2.41 -1.70 0.01", "Al 1.20 1.71 -2.08", "Al -1.21 -1.70 -2.08", "Al 1.20 1.71 2.09", "Al -1.21 -1.70 2.09", "Al -2.42 1.71 0.01"]}}, "run_times": ["r²SCAN relaxation of the host alone in the dipole's cell, with a search for lower electronic states, in our DFT code (576 atoms): 28 s on one H100.", "a search of a defect's sites and shapes, with the learned potential PET-MAD, 2 runs (576 atoms): 361 to 498 s each on 16 vCPUs (AMD EPYC, Intel Xeon).", "r²SCAN relaxation of the defect in the dipole's cell, with a search for lower electronic states, in our DFT code, 11 runs (577 atoms): 30 to 140 s each on one H100.", "relaxations with a learned potential, and not DFT, 16 runs (577 atoms): 6 to 26 s each on one shared H100.", "r²SCAN relaxation of the host after the guest has left, in the dipole's cell, with a search for lower electronic states, in our DFT code, 4 runs (576 atoms): 40 to 70 s each on one H100.", "HSE06 single point of the defect in the dipole's cell, with a search for lower electronic states, in our DFT code, 3 runs (577 atoms): 50 to 54 s each on one H100.", "HSE06 single point of the host alone in the dipole's cell, with a search for lower electronic states, in our DFT code (576 atoms): 48 s on one H100.", "r²SCAN relaxation of carriers that the clean core traps, in the dipole's cell, with a search for lower electronic states, in our DFT code, 2 runs (576 atoms): 32 to 42 s each on one H100.", "HSE06 single point of carriers that the clean core traps, in the dipole's cell, with a search for lower electronic states, in our DFT code (576 atoms): 60 s on one H100.", "dielectric-dependent r²SCAN hybrid single point of the defect in the dipole's cell, with a search for lower electronic states, in our DFT code (577 atoms): 70 s on one H100.", "dielectric-dependent r²SCAN hybrid single point of the host alone in the dipole's cell, with a search for lower electronic states, in our DFT code (576 atoms): 67 s on one H100.", "r²SCAN relaxation of the host alone in the perfect supercell, with a search for lower electronic states, in our DFT code (576 atoms): 24 s on one H100.", "r²SCAN relaxation of the defect in the perfect supercell, with a search for lower electronic states, in our DFT code, 16 runs (577 atoms): 27 to 56 s each on one H100.", "HSE06 single point of the defect in the perfect supercell, with a search for lower electronic states, in our DFT code, 3 runs (577 atoms): 49 to 51 s each on one H100.", "HSE06 single point of the host alone in the perfect supercell, with a search for lower electronic states, in our DFT code (576 atoms): 50 s on one H100.", "dielectric-dependent r²SCAN hybrid single point of the defect in the perfect supercell, with a search for lower electronic states, in our DFT code (577 atoms): 69 s on one H100.", "dielectric-dependent r²SCAN hybrid single point of the host alone in the perfect supercell, with a search for lower electronic states, in our DFT code (576 atoms): 72 s on one H100."]}